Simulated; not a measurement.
{"formula": "CuPtSbO6", "space_group": "C2/c", "property": "Mössbauer parameters", "of": {"nucleus": "121Sb"}, "method": {"name": "r²SCAN", "program": "dft", "known_error": "In our tests its isomer shifts missed 16 measured ones by 0.5 mm/s on average, and its quadrupole couplings missed 83 measured ones of various elements, three of them Sb's, by 10% in the median."}, "notes": ["The parameters are for atoms at rest. Velocities are for the γ ray of 37.13 keV. They are calculated without the U, on the structure and in the magnetic order that r²SCAN+U gave. The coupling is eQVzz, for the ground level's tabulated quadrupole moment Q of −543 mb (Stone, IAEA, INDC(NDS)-0833, 2021).", "The hyperfine field rests on the calculated magnetic order, leaves out its orbital and dipolar parts, and isn't given as a value. At Sb in Pd₂MnSb it was 15% too large (Phys. Rev. C 13, OSTI 7362589).", "The isomer shift is against InSb, from the density at the nucleus by a straight line that is fitted to the measured shifts of 16 sites. In our tests that line put InSb itself at +0.47 mm/s, and not at zero. How well it ranks similar crystals hasn't been tested.", "Spin–orbit coupling is left out, which can move the gradients at and beside Pt and Sb. In our tests it moved some heavy elements' by next to nothing, and Bi's in Bi₂Se₃ by over half.", "The gradients are those of the magnetic state, whose order, uneven filling of the orbitals or slight distortion can give a site a gradient or an asymmetry that the structure's symmetry forbids.", "The remaining notes are on the crystal's structure and ground state.", "In our tests on ten oxides and oxychlorides of divalent Cu, the gap in r²SCAN with a U missed measured ones by 0.4 eV on average, and was from 1.0 too narrow to 0.4 too wide.", "With spin–orbit coupling a gap in r²SCAN+U is usually too narrow, so it needn't be nearer the real one than the gap without.", "r²SCAN+U can choose the wrong magnetic order, or give one to a crystal that really has none.", "Where Cu is beyond divalent, the gap and the moments can be false: r²SCAN with a U gave both to LaCuO₃, whose films are paramagnetic metals (Wang et al., arXiv:2504.07369, 2025).", "With a U, an order of the d orbitals can distort a crystal far more than it really does."], "caution": "The crystal's structure or ground state is in some doubt; see the notes after the results.", "structure": {"cell": {"a": 5.409, "b": 8.697, "c": 8.73, "beta": 97.46}, "sites": [["Cu", "4a", 0, 0, 0], ["Pt", "4e", 0, 0.331, 0.25], ["Sb", "4e", 0, 0.6733, 0.25], ["O", "8f", 0.1209, 0.4974, 0.1292], ["O", "8f", 0.1587, 0.1689, 0.1304], ["O", "8f", 0.16, 0.1722, 0.6285]], "relaxed_in": "r²SCAN+U (U = 3 eV on Cu)", "starting_structure": "a calculated one from the Alexandria database"}, "values": {"sites": {"Sb": {"isomer_shift_mm_per_s": 6.52, "quadrupole_coupling_mm_per_s": -3.73, "Vzz_1e21_V_per_m2": 8.51, "asymmetry": 0.02, "Vzz_axis": "at 63° to its shortest bond (to O)", "contact_hyperfine_field_T": null}}}, "ground_state": {"method": "r²SCAN+U", "program": "dft", "energy_above_hull_meV_per_atom": 99, "magnetic_order": "antiferromagnetic"}, "notes_on_the_results": {"notes": ["At Sb the calculation gives a contact hyperfine field of zero.", "By Löwdin's projections, Sb's valence shell holds 1.05 s and 1.74 p electrons, of which the p orbital along the axis of Vzz holds 0.56 electrons, and the two across it 0.59 each on average. These counts move charge from anions to cations, so they compare only between sites with like neighbours, and to about 0.03 electron. In our tests an imbalance of under 0.2 electron followed the gradient poorly. In a few test crystals an s electron was worth about −19 mm/s of shift, and a p electron +1.", "The remaining notes are on the crystal's structure and ground state.", "The crystal's relaxation began in space group P-31c with 18 atoms in the primitive cell, and didn't keep that symmetry.", "The electrons with a U may settle in several states, and this is the lowest that a search found in this cell."]}, "run_times": {"this_property": ["r²SCAN single point, 3 runs (36 atoms, spin-polarised): from 26 s (24 k-points) to 87 s (108 k-points) on 16 vCPUs (AMD EPYC), summing to 3.1 min.", "r²SCAN single point with electric field gradients (36 atoms, 108 k-points, spin-polarised): 89 s on 16 vCPUs (AMD EPYC).", "Together these used 74 vCPU-minutes."]}}